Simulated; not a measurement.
{"material": "amorphous SiO₂/largely crystalline HfO₂ with an oxide layer of 50% Ba and 50% Ga", "family": "dipole layers between amorphous silica and largely crystalline hafnia", "design": {"dopant": "Ga", "codopant": "Ba", "share": 50}, "added_cations_1e14_per_cm2": {"Ba": 3.63, "Ga": 3.63}, "method": "Learned potentials made this structure. NEP89 quenched the two films, and PET-MAD relaxed them, and then, with every mass set to 25 u, melted the middle of the stack at 5000 K, held it at 3200 K for 4.5 ps, cooled it to 1400 K in 9 ps and then to 100 K, and relaxed it. r²SCAN at 500 eV (PAW, Γ point, dipole correction) then relaxed it for up to 12 steps, towards 0.12 eV/Å. Atoms tagged 0 stayed where the potentials put them, and those tagged 2 moved as one body. The undoped stacks' and crystalline oxides' values were calculated beforehand in the DFT code, with the same PAW files. A threshold shift is the vacuum step of a blank, which is the same stack with a layer of HfO₂, less this stack's.", "check_against_measurements": "This method missed its check: for six elements, differences between mean shifts were 0.32 V off, where 0.25 was allowed and predicting no change gives 0.44. That supports a large change's direction, and not its size. The other quantities are unchecked. No measured shift was compared for Ba. No measured shift was compared for Ga.", "limits": "There is no silicon channel, gate metal or fixed charge, and the layer was put at the interface by hand. The potentials have no explicit long-range electrostatics. PET-MAD's energies favour large dipoles more than r²SCAN's do, so it probably exaggerates differences between layers. The slab's free faces can set its gap. The melt's height is fixed by an assumed volume for each oxide, which the added thickness mostly repeats.", "note": "This is one small glass. Its step scatters from glass to glass by 0.6 to 1.2 V, depending on the layer, so only the mean of many is a prediction. A state's shares are as the DFT code divides it among the atoms, and another division would give other shares.", "zero_of_the_shifts": "The blank only adds HfO₂ to HfO₂, which should shift nothing, yet its vacuum step lies 0.26 ± 0.05 V from that of the stack with no layer, for an unknown cause. So the zero of these shifts is unsure by about that much, and those from the blank were mostly more negative than the measured ones.", "threshold_shift_of_all_cells_V": {"mean": -0.695, "standard_error": 0.082, "cells": 128, "mean_from_the_stack_with_no_layer": -0.43}, "r2SCAN": {"vacuum_step_hafnia_less_silica_eV": 0.405, "slab_gap_eV": 3.46, "highest_filled_state_shares": {"O": 0.93, "Si": 0.0, "Hf": 0.06, "Ga": 0.0, "Ba": 0.0}, "lowest_empty_state_shares": {"O": 0.69, "Si": 0.18, "Hf": 0.01, "Ga": 0.09, "Ba": 0.03}, "threshold_shift_V": -2.301, "largest_force_left_eV_per_angstrom": 0.108, "dopants": {"Ba": {"effective_coordination_number": 6.0, "oxygen_bond_angstrom": 2.789, "share_of_its_oxygens_on_Si": 0.64, "share_of_its_oxygens_on_Hf": 0.48}, "Ga": {"effective_coordination_number": 4.13, "oxygen_bond_angstrom": 1.869, "share_of_its_oxygens_on_Si": 0.38, "share_of_its_oxygens_on_Hf": 0.56}}, "Si_O_Si_bridges": 41, "oxygens_on_one_Si": 15, "O_O_bonds": 0}, "structure_from_the_learned_potentials": {"cell_angstrom": [10.5, 10.5, 29.0], "elements": "O O O O Si Si O Si Si Si Si O O Si O O O O Si O O O Si O O O Si Si O Si Si Si Si O O O O Si O O O Si O Si O O O O Si O O O O O O Si Si O Si O O O O O Si O O O O Si O O Hf O O O O O O O O O O O O O O Hf O Hf O Hf O O Hf O O O O O Hf Hf O Hf O O O O O Hf O Hf Hf Hf O Hf O Hf O Hf O O O O O O Hf Hf Hf O Hf O O O Hf Hf Hf O O O O Hf Hf O Ga O O O Ba O Ga Ga O O O O O Ba Ba Ba Ga O", "tags": "111001101011111101001001001001000101011101111011100000110100111010100101112111121122211222112212121121212222222112221212121211122212112121121112111111111111111111", "positions_angstrom": [[1.491, 4.94, 11.152], [0.491, 8.18, 11.896], [0.637, 3.567, 13.221], [1.158, 9.436, 7.186], [10.282, 9.322, 7.992], [9.726, 3.196, 14.062], [1.704, 0.891, 16.674], [3.871, 9.848, 6.5], [1.134, 1.224, 11.003], [7.702, 5.45, 6.452], [3.539, 0.282, 9.367], [3.249, 4.262, 12.881], [0.793, 6.89, 9.626], [10.487, 9.46, 12.821], [4.406, 7.509, 10.803], [10.169, 1.849, 10.63], [6.388, 6.367, 6.252], [4.319, 10.173, 10.653], [8.786, 3.986, 8.845], [4.925, 8.612, 6.33], [10.246, 4.493, 9.231], [4.45, 1.598, 8.822], [5.206, 7.167, 7.013], [4.107, 8.849, 13.071], [5.641, 7.363, 8.578], [8.546, 9.056, 5.412], [1.969, 7.289, 17.382], [4.771, 2.083, 7.308], [7.656, 3.997, 5.717], [1.068, 5.311, 9.645], [1.164, 9.407, 5.574], [3.706, 4.853, 7.908], [9.131, 0.048, 5.815], [4.66, 5.055, 9.252], [3.899, 6.18, 6.973], [8.026, 3.327, 10.123], [9.299, 10.493, 7.445], [8.746, 2.353, 11.257], [6.926, 3.54, 16.031], [8.812, 1.875, 14.508], [9.624, 7.906, 7.532], [10.308, 7.873, 10.446], [6.889, 6.555, 16.33], [7.41, 10.297, 12.395], [6.481, 9.03, 11.697], [0.422, 7.996, 5.166], [1.995, 0.618, 9.752], [6.427, 5.9, 10.821], [5.283, 6.483, 9.877], [3.931, 3.467, 7.077], [6.352, 2.299, 7.176], [4.395, 0.877, 6.265], [0.125, 0.099, 5.109], [2.744, 9.601, 5.316], [0.842, 0.223, 12.223], [1.792, 2.441, 16.272], [9.46, 7.758, 5.896], [8.855, 7.259, 10.645], [7.792, 2.586, 6.523], [8.871, 6.288, 5.676], [8.829, 3.287, 12.545], [7.632, 1.13, 11.416], [7.427, 6.479, 13.459], [8.246, 1.367, 5.533], [4.755, 8.898, 11.64], [8.867, 2.793, 7.734], [6.664, 0.234, 13.726], [2.251, 5.004, 8.607], [7.91, 5.144, 8.057], [1.859, 3.786, 12.243], [3.472, 9.816, 8.088], [10.332, 9.283, 9.604], [2.031, 4.134, 19.478], [3.99, 0.178, 17.951], [1.518, 9.508, 23.888], [2.162, 8.622, 16.407], [1.002, 7.964, 18.537], [0.33, 2.826, 19.887], [5.746, 3.027, 13.734], [6.761, 6.01, 23.891], [5.768, 9.764, 20.095], [3.131, 5.736, 20.322], [1.833, 7.758, 22.072], [9.576, 9.513, 23.839], [9.572, 6.017, 23.846], [4.813, 5.461, 14.813], [0.44, 0.058, 18.78], [5.613, 0.76, 23.46], [4.363, 4.267, 21.878], [8.205, 6.014, 22.369], [5.696, 2.297, 19.222], [4.577, 7.954, 19.654], [4.363, 0.76, 21.874], [7.088, 4.262, 22.076], [7.239, 6.481, 18.254], [7.088, 0.762, 22.075], [3.071, 9.537, 20.101], [4.319, 6.02, 23.837], [8.437, 6.117, 20.243], [9.147, 5.625, 17.831], [5.617, 4.262, 23.463], [4.486, 0.821, 19.769], [7.087, 7.762, 22.078], [5.06, 4.349, 19.752], [1.836, 0.76, 22.071], [9.615, 0.762, 21.885], [9.575, 2.512, 23.84], [6.762, 9.512, 23.891], [1.833, 4.264, 22.066], [2.951, 9.51, 22.355], [4.32, 9.513, 23.828], [9.658, 1.08, 19.82], [2.146, 9.917, 18.058], [0.37, 0.76, 23.466], [9.614, 4.264, 21.886], [5.612, 7.761, 23.464], [3.159, 2.506, 20.263], [0.371, 4.261, 23.467], [1.319, 6.07, 16.545], [0.368, 7.759, 23.47], [9.192, 3.073, 17.787], [1.517, 6.007, 23.89], [8.76, 9.493, 20.346], [1.518, 2.514, 23.883], [5.715, 6.295, 19.743], [6.949, 4.41, 18.698], [6.79, 5.274, 14.927], [2.953, 6.012, 22.358], [8.203, 9.512, 22.368], [4.32, 2.512, 23.828], [9.261, 4.247, 19.618], [6.762, 2.511, 23.887], [6.08, 8.304, 18.194], [3.774, 4.26, 18.38], [8.205, 2.511, 22.366], [9.901, 7.504, 19.732], [2.952, 2.513, 22.353], [8.263, 2.564, 20.29], [8.592, 8.09, 18.334], [9.615, 7.759, 21.885], [0.448, 5.506, 19.641], [10.296, 4.55, 16.657], [7.192, 2.473, 17.777], [4.362, 7.76, 21.876], [4.176, 3.805, 14.464], [3.124, 2.736, 15.439], [0.38, 2.802, 15.458], [8.113, 0.627, 18.445], [2.262, 7.233, 13.977], [1.459, 3.52, 17.496], [7.356, 9.505, 19.051], [7.525, 7.01, 11.808], [8.88, 9.63, 12.526], [9.247, 4.571, 14.885], [3.442, 7.377, 18.089], [2.177, 2.396, 11.448], [6.653, 1.027, 16.348], [5.423, 3.2, 11.246], [5.232, 9.421, 15.854], [9.659, 0.025, 16.18], [6.916, 1.94, 14.755], [0.316, 9.122, 14.31]]}, "structure_after_r2SCAN": {"cell_angstrom": [10.5, 10.5, 29.0], "elements": "O O O O Si Si O Si Si Si Si O O Si O O O O Si O O O Si O O O Si Si O Si Si Si Si O O O O Si O O O Si O Si O O O O Si O O O O O O Si Si O Si O O O O O Si O O O O Si O O Hf O O O O O O O O O O O O O O Hf O Hf O Hf O O Hf O O O O O Hf Hf O Hf O O O O O Hf O Hf Hf Hf O Hf O Hf O Hf O O O O O O Hf Hf Hf O Hf O O O Hf Hf Hf O O O O Hf Hf O Ga O O O Ba O Ga Ga O O O O O Ba Ba Ba Ga O", "tags": "111001101011111101001001001001000101011101111011100000110100111010100101112111121122211222112212121121212222222112221212121211122212112121121112111111111111111111", "positions_angstrom": [[1.563, 4.935, 11.14], [0.618, 8.241, 11.885], [0.888, 3.583, 13.253], [1.158, 9.436, 7.186], [10.282, 9.322, 7.992], [9.982, 3.274, 14.102], [2.026, 1.024, 16.71], [3.871, 9.848, 6.5], [1.248, 1.273, 11.035], [7.702, 5.45, 6.452], [3.589, 0.268, 9.378], [3.476, 4.304, 12.808], [0.872, 6.913, 9.639], [10.625, 9.501, 12.84], [4.55, 7.527, 10.866], [10.294, 1.903, 10.637], [6.388, 6.367, 6.252], [4.439, 10.177, 10.619], [8.786, 3.986, 8.845], [4.925, 8.612, 6.33], [10.246, 4.54, 9.207], [4.45, 1.598, 8.822], [5.206, 7.167, 7.013], [4.268, 8.972, 13.08], [5.641, 7.363, 8.578], [8.546, 9.056, 5.412], [2.357, 7.465, 17.381], [4.771, 2.083, 7.308], [7.656, 3.997, 5.717], [1.086, 5.323, 9.657], [1.164, 9.407, 5.574], [3.706, 4.853, 7.908], [9.131, 0.048, 5.815], [4.679, 5.068, 9.247], [3.899, 6.18, 6.973], [8.102, 3.344, 10.164], [9.299, 10.493, 7.445], [8.892, 2.419, 11.31], [7.228, 3.63, 16.017], [9.075, 1.948, 14.509], [9.624, 7.906, 7.532], [10.407, 7.915, 10.46], [7.202, 6.683, 16.342], [7.565, 10.337, 12.438], [6.619, 9.109, 11.702], [0.422, 7.996, 5.166], [2.06, 0.597, 9.791], [6.534, 5.889, 10.774], [5.341, 6.478, 9.892], [3.931, 3.467, 7.077], [6.352, 2.299, 7.176], [4.395, 0.877, 6.265], [0.125, 0.099, 5.109], [2.744, 9.601, 5.316], [0.961, 0.288, 12.265], [2.082, 2.566, 16.273], [9.46, 7.758, 5.896], [8.953, 7.298, 10.614], [7.792, 2.586, 6.523], [8.871, 6.288, 5.676], [9.063, 3.388, 12.56], [7.788, 1.193, 11.486], [7.639, 6.512, 13.426], [8.246, 1.367, 5.533], [4.912, 8.949, 11.65], [8.867, 2.793, 7.734], [6.874, 0.272, 13.794], [2.251, 5.004, 8.607], [7.91, 5.144, 8.057], [2.058, 3.826, 12.227], [3.472, 9.816, 8.088], [10.383, 9.307, 9.592], [2.45, 4.324, 19.468], [4.365, 0.385, 17.97], [1.982, 9.707, 23.916], [2.554, 8.785, 16.385], [1.38, 8.142, 18.522], [0.767, 3.013, 19.889], [5.971, 3.022, 13.726], [7.225, 6.208, 23.919], [6.193, 9.955, 20.105], [3.59, 5.908, 20.33], [2.297, 7.956, 22.099], [10.04, 9.712, 23.866], [10.036, 6.216, 23.874], [5.105, 5.536, 14.779], [0.902, 0.225, 18.894], [6.077, 0.959, 23.488], [4.827, 4.466, 21.906], [8.669, 6.212, 22.397], [6.123, 2.458, 19.25], [4.995, 8.117, 19.693], [4.827, 0.959, 21.901], [7.552, 4.461, 22.103], [7.636, 6.643, 18.269], [7.552, 0.96, 22.103], [3.509, 9.72, 20.123], [4.783, 6.219, 23.864], [8.876, 6.317, 20.249], [9.533, 5.804, 17.824], [6.081, 4.46, 23.491], [4.902, 1.002, 19.796], [7.551, 7.96, 22.106], [5.454, 4.517, 19.765], [2.3, 0.959, 22.099], [10.079, 0.96, 21.913], [10.039, 2.71, 23.868], [7.226, 9.71, 23.919], [2.297, 4.463, 22.093], [3.415, 9.708, 22.383], [4.784, 9.711, 23.856], [10.085, 1.266, 19.861], [2.557, 10.068, 18.097], [0.834, 0.958, 23.494], [10.078, 4.463, 21.914], [6.076, 7.96, 23.492], [3.634, 2.733, 20.28], [0.835, 4.459, 23.495], [1.697, 6.252, 16.537], [0.832, 7.957, 23.497], [9.579, 3.267, 17.803], [1.981, 6.205, 23.917], [9.187, 9.671, 20.358], [1.982, 2.712, 23.91], [6.141, 6.467, 19.76], [7.339, 4.581, 18.686], [7.079, 5.375, 14.976], [3.417, 6.21, 22.386], [8.667, 9.71, 22.395], [4.784, 2.711, 23.855], [9.702, 4.439, 19.651], [7.226, 2.71, 23.915], [6.479, 8.472, 18.218], [4.189, 4.451, 18.362], [8.669, 2.71, 22.394], [10.296, 7.724, 19.758], [3.416, 2.712, 22.381], [8.701, 2.761, 20.311], [8.988, 8.276, 18.344], [10.079, 7.957, 21.913], [0.88, 5.692, 19.61], [10.642, 4.706, 16.658], [7.591, 2.635, 17.814], [4.826, 7.959, 21.903], [4.451, 3.894, 14.424], [3.37, 2.845, 15.37], [0.638, 2.88, 15.503], [8.543, 0.814, 18.483], [2.486, 7.386, 14.038], [1.824, 3.689, 17.465], [7.766, 9.685, 19.066], [7.646, 6.986, 11.768], [9.028, 9.657, 12.528], [9.543, 4.677, 14.896], [3.82, 7.604, 18.113], [2.335, 2.426, 11.424], [7.042, 1.117, 16.419], [5.518, 3.152, 11.276], [5.539, 9.504, 15.924], [10.009, 0.142, 16.248], [7.179, 2.012, 14.806], [0.481, 9.16, 14.322]]}, "run_times": ["melt and quench of 2 cells with the learned potential PET-MAD, 64 runs (162 atoms): 2,363 to 5,085 s each on 4 vCPUs (AMD EPYC, Intel Xeon).", "r²SCAN relaxation, 128 runs (162 atoms): 105 to 721 s each on 16 vCPUs (AMD EPYC, Intel Xeon).", "HSE06 single point, 4 runs (162 atoms): 420 to 1,134 s each on 16 vCPUs (AMD EPYC, Intel Xeon)."]}